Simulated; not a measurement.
{"title": "HBr breaking its H–Br bond, on bare Co(0001)", "sort": "an etchant's dissociation", "process": "chemical etching, by neutral molecules or atoms in a vacuum, with no ions, light or solvent", "equation": "the surface + HBr(g) → Br (on 3 Co) + H (on 3 Co)", "notation": "A star marks an atom that is bound to the rest of the solid, a dot a dangling bond, and (g) one molecule or atom in the gas.", "surface": "bare Co(0001).", "molecules": ["HBr, hydrogen bromide"], "series": [{"series": "A molecule breaks one of its bonds on a bare surface (the surface: bare Co(0001))", "what_changes": "the etchant", "here": "HBr"}, {"series": "A molecule breaks one of its bonds on a bare surface (the etchant: HBr)", "what_changes": "the surface and its site", "here": "bare Co(0001)"}], "method": {"slab": "The slab was cut from the bulk crystal, with 4 atomic layers. The lowest 2 are held at the bulk's places. For this record DFT relaxed all but the 32 held atoms of the slab's 64 (Co₆₄), in a periodic cell of 9.85 by 9.85 Å at 120° (0.84 nm²) that is 22.5 Å high.", "dft": "Plane-wave PAW DFT, with a cutoff of 510 eV (around which the plane waves fade out), a 3×3 mesh of k-points shifted from Γ by 0.5 and 0.5 of a step, Gaussian smearing of 0.2 eV and a dipole correction. Each gas is one molecule in a box, at the same cutoff. Structures were converged on r²SCAN+rVV10's own forces, to 0.03 eV/Å unless a doubt says otherwise, by our optimiser, in which a learned potential only chooses the next point. Each energy is then a single point with a search for lower electronic states, magnetic ones included. That search keeps the metal's magnetic order.", "search": "Paths were searched with the potential PET-OMat (PET-OMat-S 1.0, learned from PBE with spin), with D3(BJ) added. From 1 choice of reacting atoms it relaxed 80 poses with the bonds half made, tried to climb from 14 of them to saddles, and drove the bonds from 10 other starts, and found 10 paths, repeats included. One of the lowest paths was then tried in DFT. A lower path, or another reaction altogether, may exist. Any barrier between the gas and the path's start wasn't searched for in DFT. Beside those counts, a second search from 33 new starts, with another learned potential, offered DFT no further path. The lowest product was sought from poses of the whole gas, and then by 347 relaxations in another learned potential, with the fragments set down at random sites or as in like cases' products. DFT relaxed 4 of the forms that those searches gave. The times that are listed leave out those searches' runs on the potentials.", "zero_point_terms": "They are harmonic, from the vibrations of 4 atoms at and around the reacting bonds, with all the others held."}, "known_errors": ["This sort of step hasn't been checked against measurements. Where 17 saddles from the same search were set against experiments, mostly for small molecules on silicon and metals, r²SCAN+rVV10's energy from the gas was off by 0.38 eV on average (70% of their mean size), and too low in 16. In a related check of 14 measured bonds of H, O, Cl and I atoms to metals, r²SCAN+rVV10 overbound by a mean 12% (28% in the four with a halogen), where RPBE erred by 5%.", "In a random 44 steps with a whole barrier, a harder search from another seed moved that by a mean 0.04 eV (3%), and lowered no highest saddle by over 0.05 eV, but in two it found only a barrier 0.3 or 0.5 eV (5 or 48%) higher. Of eight with a partial or stray path, it lowered one by 1.05 eV (75% of those barriers' mean). Of 11 with no barrier, it gave a saddle in one. ", "Energies are electronic ones, extrapolated to no smearing, with no zero-point, thermal or entropy terms and no spin–orbit coupling. They hold for this slab and coverage, and the slab's size wasn't varied for this case."], "reacting_bonds": {"mechanism_searched": "One H–Br bond parts. The halves were drawn towards open atoms of the surface, but are free to end anywhere, or to part further.", "site_and_mechanism": "with Br drawn to Co and H to Co", "bonds_to_break": ["Br65–H66"], "pairs_that_the_search_drew_together": ["Co49–Br65", "Co50–H66"]}, "outcome": "No barrier was found along this path. DFT followed it downhill to the reacted state. It starts 0.21 eV below the reactants apart, with the gas's nearest atom 3.3 Å from one of the surface's.", "values": [{"quantity": "barrier from the path's start to its end", "definition": "No saddle was found, in r²SCAN+rVV10. The other methods didn't test that.", "eV": {"r²SCAN+rVV10": 0.0}}, {"quantity": "reaction energy", "definition": "The energy of the path's end less that of the reactants apart. It's negative where the step releases energy. The product is the minimum in which this path ends, and may not be the lowest.", "eV": {"r²SCAN+rVV10": -2.55, "rev-vdW-DF2": -2.14, "RPBE": -1.48}, "zero_point_term_to_add_eV": {"r²SCAN+rVV10": 0.05}}], "notes": ["A separate search over sites and conformers found no product of this equation alone that lies more than 0.05 eV below this path's."], "states": {"about": "All of these are r²SCAN+rVV10's, unless a key names another method. An atom's number is its place in the cell, and a bonded neighbour is any atom within about 1.3 times the sum of the covalent radii, which at a saddle can be a mere contact. Energies count from the surface before the step, with any arriving gas far away. Stiff vibrations are the harmonic ones above 1300 cm⁻¹, of the atoms around the reacting bonds alone. Atoms' moments are Hirshfeld's. Where a molecule has no bound empty level, its LUMO is a state of its box. A d band's centre is taken from 10 eV below the Fermi level to 5 eV above. The dipole is the whole cell's, and is positive where its positive end is on top.", "in_order": [{"state": "the surface before the step", "is": "a minimum", "bonded_neighbours_Å": {"Co49": "9 Co at 2.39 to 2.46", "Co50": "9 Co at 2.39 to 2.46"}, "bader_charges_e": {"Co49": -0.02, "Co50": -0.02}, "moments_muB": {"cell": 114.57, "Co49": 1.8, "Co50": 1.8}, "work_function_eV": 5.11, "d_band_centres_from_the_fermi_level_eV": {"Co49": -1.72, "Co50": -1.72}, "cell's_moment_by_method_muB": {"r²SCAN+rVV10": 114.6, "rev-vdW-DF2": 106.6, "RPBE": 107.5}, "dipole_e_Å": 0.02}, {"state": "the arriving gas", "is": "a molecule of HBr", "lengths_Å": {"Br65–H66": 1.42}, "stiff_vibrations_per_cm": [2637], "bonded_neighbours_Å": {"Br65": "H66 1.42", "H66": "Br65 1.42"}, "bader_charges_e": {"Br65": -0.13, "H66": 0.13}, "homo_lumo_gap_eV": {"r²SCAN+rVV10": 6.8}}, {"state": "the path's start", "is": "no minimum, but the point from which DFT's free relaxation began, as the potential's search placed it", "energy_eV": -0.21, "lengths_Å": {"Br65–H66": 1.42, "Co49–Br65": 4.0, "Co50–H66": 3.25}}, {"state": "the path's end", "is": "a minimum", "energy_eV": -2.55, "lengths_Å": {"Br65–H66": 3.01, "Co49–Br65": 2.56, "Co50–H66": 1.69}, "bonded_neighbours_Å": {"Co49": "H66 1.78, 9 Co at 2.45 to 2.55, Br65 2.56", "Co50": "H66 1.69, 9 Co at 2.40 to 2.48", "Br65": "Co52 2.43, Co64 2.48, Co49 2.56", "H66": "Co50 1.69, Co61 1.76, Co49 1.78"}, "bader_charges_e": {"Co49": 0.19, "Co50": 0.07, "Br65": -0.46, "H66": -0.35, "sum over the atoms from the gas": -0.81}, "moments_muB": {"cell": 115.09, "Co49": 1.81, "Co50": 1.74, "Br65": 0.1, "H66": 0.0}, "work_function_eV": 5.01, "dipole_e_Å": 0.07, "other_bonds_since_the_reactants": "Co49–H66, Co52–Br65, Co61–H66 and Co64–Br65 formed"}]}, "structures": {"about": "Positions in Å of the reacting groups and the atoms that hold them, with the vacuum along +z. The minima and saddles are r²SCAN+rVV10's. The slab is periodic in its plane, so two bonded atoms may be printed a cell apart.", "the path's start": "Co49 1.23 0.72 12.01; Co50 0.00 2.85 11.99; Co52 2.46 -1.42 11.99; Co61 -1.23 0.72 11.99; Co64 0.00 -1.42 11.99; Br65 0.94 1.59 15.90; H66 -0.17 2.05 15.14", "the path's end": "Co49 1.23 0.75 12.14; Co50 0.00 2.87 12.00; Co52 2.51 -1.45 12.03; Co61 -1.26 0.73 12.01; Co64 -0.04 -1.46 12.06; Br65 1.31 -0.92 14.07; H66 -0.09 1.53 13.04"}, "run_times": ["search for the step's paths with the learned potential PET-OMat and D3(BJ) (66 atoms): 140 s on 16 vCPUs (Intel Xeon).", "starts for a second search with the learned potential PET-OMat and D3(BJ) (66 atoms): 99 s on 8 vCPUs (Intel Xeon).", "searches for saddles and their ends with a learned potential, and not DFT (66 atoms): 12 s on one shared H100.", "r²SCAN+rVV10 relaxation, with the learned potential PET-OMat choosing the steps, 5 runs (64 to 66 atoms): 405 to 648 s each on 16 vCPUs (AMD EPYC, AMD EPYC 9755, Intel Xeon 6975P-C).", "r²SCAN+rVV10 single point, with a search for lower electronic states, 7 runs (64 to 66 atoms): 225 to 810 s each on 16 vCPUs (AMD EPYC, AMD EPYC 9755, Intel Xeon, Intel Xeon 6975P-C, Intel Xeon Platinum 8488C).", "r²SCAN+rVV10 relaxation of a molecule in the DFT code, with the learned potential PET-MAD choosing the steps (2 atoms): 11 s on 8 vCPUs (AMD EPYC).", "r²SCAN+rVV10 single point of a molecule in the DFT code, with a search for lower electronic states (2 atoms): 13 s on 8 vCPUs (AMD EPYC).", "r²SCAN+rVV10 search for saddles and their ends in the DFT code, with the learned potential PET-OMat choosing the steps (66 atoms): 1,523 s on 16 vCPUs (AMD EPYC).", "rev-vdW-DF2 single point of a molecule in the DFT code, with a search for lower electronic states (2 atoms): 11 s on 8 vCPUs (AMD EPYC).", "RPBE single point of a molecule in the DFT code, with a search for lower electronic states (2 atoms): 6 s on 8 vCPUs (AMD EPYC).", "rev-vdW-DF2 single point, with a search for lower electronic states, 2 runs (64 to 66 atoms): 165 to 167 s each on 16 vCPUs (AMD EPYC, Intel Xeon).", "RPBE single point, with a search for lower electronic states, 2 runs (64 to 66 atoms): 105 to 170 s each on 16 vCPUs (AMD EPYC).", "r²SCAN+rVV10 force constants by finite differences in the DFT code, 2 runs (64 to 66 atoms): 466 to 757 s each on 16 vCPUs (AMD EPYC).", "r²SCAN+rVV10 force constants by finite differences in the DFT code (2 atoms): 19 s on 8 vCPUs (AMD EPYC)."]}